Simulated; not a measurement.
{"formula": "Ca2Ag5Al4", "space_group": "Fmmm", "property": "relaxed structure and formation energy", "method": {"name": "r²SCAN", "program": "dft", "known_error": "On alloys and other crystals with few anions or none in our tests, it missed measured formation enthalpies by 0.05 eV per atom and volumes by 1.5% on average. Its competing phases and elements may have used any of our builds. Put on one zero, their energies agreed within 0.13 meV per atom in nine of ten, but about one magnetic run in fifty ended in another state."}, "notes": ["A learned potential took the relaxation's first steps, and DFT finished it. No distortion of lower symmetry was looked for, except any that an order of spins or orbitals brings, so the crystal may be unstable against one.", "The hull is built from a list of measured and predicted phases of these elements, in the same method. Most of those were relaxed by a learned potential and then loosely by DFT, which in a few left the potential's cell as it was.", "In our tests the cohesive energies of 22 transition metals missed by 0.4 eV per atom on average, and a compound carries its elements' errors in proportion.", "The states at the Fermi level are averaged over about 0.1 eV.", "A label such as Ag1 counts that element's sites, in the structure's order.", "The formation energy is relative to fcc Ca, fcc Ag and fcc Al.", "Our list of phases has no other structure of this formula, so none was compared."], "values": {"formation_energy_eV_per_atom": -0.197, "energy_above_hull_meV_per_atom": 89, "cohesive_energy_eV_per_atom": 3.19, "band_gap_eV": 0.0, "states_at_fermi_level_per_eV_per_atom": 0.39, "unenhanced_sommerfeld_coefficient_mJ_per_K2_per_mol_of_atoms": 0.93, "density_g_per_cm3": 5.29, "volume_Å3_per_atom": 20.75, "magnetic_order": "none", "dimensions_of_bonding": 3, "is_polar": false, "nearest_neighbours_Å": {"Ag–Al": 2.59, "Ca–Al": 3.25}, "neighbours": {"Ca": "6 Al (4 at 3.25 and 2 at 3.36 Å) and 10 Ag (4 at 3.30, 4 at 3.67 and 2 at 3.73 Å)", "Ag1": "4 Al at 2.59 Å, 4 Ag at 2.81 Å and 4 Ca at 3.73 Å [distorted icosahedron]", "Ag2": "4 Al at 2.74 Å, 4 Ag (2 at 2.81 and 2 at 2.89 Å) and 4 Ca at 3.67 Å", "Ag3": "4 Al at 2.61 Å, 2 Ag at 2.89 Å and 4 Ca at 3.30 Å", "Al": "5 Ag (1 at 2.59, 2 at 2.61 and 2 at 2.74 Å), 1 Al at 2.94 Å and 3 Ca (2 at 3.25 and 1 at 3.36 Å)"}, "lowest_mixture_of_other_formulas": [{"formula": "CaAg3Al2", "space_group": "Cmmm", "share_of_atoms": 0.636, "formation_energy_eV_per_atom": -0.275, "structure_is_by_analogy": true}, {"formula": "CaAg2Al3", "space_group": "P6/mmm", "share_of_atoms": 0.273, "formation_energy_eV_per_atom": -0.302, "structure_is_from": "Alexandria"}, {"formula": "Ca2Ag3Al", "space_group": "P6_3/mmc", "share_of_atoms": 0.091, "formation_energy_eV_per_atom": -0.317, "structure_is_from": "Alexandria"}], "energy_above_that_mixture_meV_per_atom": 89}, "structure": {"cell": {"a": 5.785, "b": 9.635, "c": 16.382}, "sites": [["Ca", "8i", 0, 0, 0.3562], ["Ag", "4a", 0, 0, 0], ["Ag", "8e", 0.25, 0.25, 0], ["Ag", "8f", 0.25, 0.25, 0.25], ["Al", "16m", 0, 0.1525, 0.13]], "relaxed_in": "r²SCAN", "before_relaxation": {"source": "a calculated one from the Alexandria database", "space_group": "Fmmm", "cell": {"a": 5.884, "b": 9.723, "c": 16.35}, "sites": [["Ca", "8i", 0, 0, 0.3569], ["Ag", "4a", 0, 0, 0], ["Ag", "8e", 0.25, 0.25, 0], ["Ag", "8f", 0.25, 0.25, 0.25], ["Al", "16m", 0, 0.1512, 0.1312]]}}, "notes_on_the_results": {"notes": ["No lower state came from starting with parallel spins."]}, "run_times": {"relaxation_and_ground_state": ["The learned potential PET-MAD, first guess at the structure, which DFT may not use (11 atoms): 12 s on 4 vCPUs (Intel Xeon).", "r²SCAN single point, 5 runs (11 atoms): from 13 s (135 k-points, spin-polarised, light settings) to 48 s (405 k-points) on 4 vCPUs, summing to 2.3 min.", "r²SCAN relaxation (11 atoms, 192 k-points, 5 steps): 10 s on 16 vCPUs (AMD EPYC).", "r²SCAN single point with band energies (11 atoms, 192 k-points, bands at 176 k-points): 25 s on 16 vCPUs (Intel Xeon).", "Together these used 19 vCPU-minutes."]}}